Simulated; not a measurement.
{"formula": "La2YNi", "space_group": "Pnma", "property": "plasma frequency and Fermi velocity", "method": {"name": "r²SCAN", "program": "The DFT code and BoltzTraP2 26.3.1", "known_error": "In our tests on 28 metals, its plasma frequencies missed the measured ones by 13% in the median and were mostly too high, most of all in the magnets Fe and FeSn, at 1.7 and 2.6 times the measured."}, "notes": ["BoltzTraP2 interpolated the bands from 1386 irreducible k-points. The sums over the Fermi surface are at 300 K, without spin–orbit coupling. The plasma frequency is Drude's, unscreened. All electrons are taken to have one mean free path λ, which isn't calculated. Correlations that make electrons heavier are left out.", "These are the figures of the magnetic order that is given, and can change much with that order."], "caution": "The crystal's structure or ground state is in some doubt; see the notes after the results.", "values": {"plasma_frequency_eV": 1.92, "rms_fermi_velocity_1e5_m_per_s": 1.9, "resistivity_times_mean_free_path_1e-16_ohm_m2": 27.4, "lowest_plasma_frequency_eV": 1.85, "highest_plasma_frequency_eV": 2.02, "resistivity_times_mean_free_path_along_best_axis_1e-16_ohm_m2": 24.1, "resistivity_times_mean_free_path_along_worst_axis_1e-16_ohm_m2": 29.9, "spin_polarisation_of_current_percent": 5}, "structure": {"cell": {"a": 7.059, "b": 10.334, "c": 6.456}, "sites": [["La", "8d", 0.1734, 0.0723, 0.1786], ["Y", "4c", 0.0412, 0.25, 0.6627], ["Ni", "4c", 0.3829, 0.25, 0.4377]], "relaxed_in": "r²SCAN", "starting_structure": "a calculated one from the Alexandria database"}, "ground_state": {"method": "r²SCAN", "program": "dft", "energy_above_hull_meV_per_atom": 26, "magnetic_order": "ferromagnetic", "kind_of_order_is_decided_in_this_method": false}, "notes_on_the_results": {"notes": ["The plasma frequency is 2.02 eV along c, 1.87 along b and 1.85 along a, with a root mean square of 1.92.", "The resistivity times λ is 24.1 × 10⁻¹⁶ Ω m² along c, 28.9 along b and 29.9 along a, with a harmonic mean of 27.4.", "The mean plasma frequency is 1.39 eV for the majority spin and 1.32 eV for the minority spin, which add in squares. In these sums the two spins have 0.59 and 0.55 states per eV and atom, with root-mean-square velocities of 1.91 and 1.90 × 10⁵ m/s. With one relaxation time, the current's spin polarisation is 5%, in favour of the majority spin.", "The remaining notes are on the crystal's structure and ground state.", "The magnetic order is undecided, since a rougher run with opposed spins, which are slight within the atomic spheres, ended near or below parallel spins and wasn't followed up. DFT often gives a metal weak moments that the real one lacks, so this one's may not be real."]}, "run_times": {"this_property": ["r²SCAN single point with band energies, 13 runs (16 atoms, 192 k-points, spin-polarised): from 1.8 min (bands at 42 k-points) to 3.5 min (bands at 320 k-points) on 16 vCPUs (AMD EPYC), summing to 35 min.", "BoltzTraP2, band interpolation and Boltzmann transport, 5 runs (16 atoms): from 5 s (26 bands, 42 irreducible k-points) to 21 s (27 bands, 1,386 irreducible k-points) on 4 vCPUs (Intel Xeon), summing to 45 s.", "Together these used 9.4 vCPU-hours."]}}